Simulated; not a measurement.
{"title": "First ligand exchange, on hydroxylated α-Al₂O₃(0001), with 15.3 bridging OH per nm²: YCp₃ binds at O–H and loses Cp as CpH", "sort": "first ligand exchange", "process": "Steps of this sort occur in a precursor's half-cycle of atomic layer deposition. These molecules and this surface are one of many combinations that were calculated for comparison, and need not be a working process.", "equation": "O–H* + YCp₃ → O–Y(C₅H₅)₂* + CpH", "notation": "A star marks what is bound to the surface. Cp is cyclopentadienyl.", "surface": "hydroxylated α-Al₂O₃(0001), with 15.3 bridging OH per nm²", "molecules": ["YCp₃, tris(cyclopentadienyl)yttrium", "CpH, cyclopentadiene"], "series": [{"series": "on several surfaces: YCp₃ binds at X–H and loses Cp as CpH", "what_changes": "the surface", "here": "hydroxylated α-Al₂O₃(0001), with 15.3 bridging OH per nm²"}, {"series": "on hydroxylated α-Al₂O₃(0001), with 15.3 bridging OH per nm²: M(C₅H₅)₃ binds at O–H and loses Cp as CpH", "what_changes": "the central atom M", "here": "Y"}, {"series": "on hydroxylated α-Al₂O₃(0001), with 15.3 bridging OH per nm²: YL₃ binds at O–H and loses L as HL", "what_changes": "the ligand L", "here": "Cp"}], "method": {"slab": "The slab was cut from the bulk crystal, with 4 Al–O₃–Al layers, of which the lowest is held. Each outer Al was replaced by three H. Its back is bare and relaxed. The cell has r²SCAN+rVV10's own lattice constants. For this record DFT relaxed all but the 35 held atoms of the slab's 154 (Al₄₉H₂₁O₈₄), in a periodic cell of 12.58 by 12.58 Å at 120° (1.37 nm²) that is 25 Å high. Any DFT that went into making the slab beforehand, as for its lattice constants, was done in our DFT code, another plane-wave PAW code.", "dft": "Plane-wave PAW DFT in VASP 6.6.1, with a cutoff of 500 eV, the Γ point alone, Gaussian smearing of 0.01 eV and a dipole correction. Each gas is one molecule in a box, at the same cutoff. The PAW datasets are VASP's Al, C_GW_new, H_GW, O_GW_new and Y_sv, whose projectors are applied in real space on slabs. Structures were converged on r²SCAN+rVV10's own forces, to 0.03 eV/Å unless a doubt says otherwise, by our optimiser, in which a learned potential only chooses the next point. Each energy is then a single point from a fresh start, with its total moment held at a whole number. Where a closed shell on a slab had orbitals that polarise easily, or a narrow gap, a start with opposed moments was tried too, and a triplet if that won, if the gap was narrow or, in r²SCAN+rVV10, if one atom had filled and empty levels close together. A molecule with a small gap was tried at other total moments. Other methods began from r²SCAN+rVV10's moments, and on a slab kept an open shell's total. The lowest state is given, and that search can miss a lower one. The values in HSE06-D3(BJ), rev-vdW-DF2 and RPBE are such single points on r²SCAN+rVV10's structures, and not those methods' own minima or saddles. RPBE has no dispersion term, so can put a state that dispersion binds, as it does a large adsorbed molecule, far too high. Short launches in RPBE start each run, seed its spins, and print the charges of r²SCAN+rVV10's orbitals, which they then hold still. Their energies and forces, of which VASP can warn, aren't used.", "search": "Paths were searched with the potential PET-MAD (PET-MAD-S 1.6, learned from r²SCAN without spin), with D3(BJ) added. From 28 choices of reacting atoms it relaxed 224 poses with the bonds half made, tried to climb from 32 of them to saddles, and drove the bonds from 20 other starts, and found 38 paths, repeats included. The choices were of these sorts: at an OH bonded to two Al, with that group's own hydrogen; at an OH bonded to two Al, with the proton of a neighbour, an OH bonded to two Al; at an OH bonded to two Al, with that group's own hydrogen, from a start that also touches an OH bonded to two Al. A second learned potential made 192 further searches for saddles and relaxed 200 poses of the adsorbed gas. The path that is given began as the second potential's proposal. 9 of the lowest paths were then tried in DFT. The record gives one that runs downhill from the gas if there is one, and otherwise the lowest, preferring those without side reactions. Each saddle has a negative curvature in DFT, and was followed down on both sides. A lower path, or another reaction altogether, may exist. Any barrier between the gas and the path's start wasn't searched for in DFT.", "zero_point_terms": "They are harmonic, from the vibrations of 18 atoms at and around the reacting bonds, with all the others held. Each is for r²SCAN+rVV10's own states, and needn't suit a method whose value is between others. None is given for a value whose free molecule isn't wholly among those atoms. DFT's are from central differences of 0.03 Å, which soften the turning of an X–H, so that a free H₂'s or HF's reads up to about 200i cm⁻¹. "}, "known_errors": ["This sort of step missed our check against measurements. Against 4 measured apparent activation energies, of silanes with silica's OH and of water with Al–CH₃, with zero-point terms added, r²SCAN+rVV10 was off by 0.27 eV on average (31% of their mean size), and too low in 2. On the same structures the error was 0.26 eV (30%) in HSE06-D3(BJ), 0.28 eV (33%) in rev-vdW-DF2, 0.48 eV (56%) in RPBE. Of 5 differences over 0.3 eV between those cases, r²SCAN+rVV10 had the right sign in 3, and was off by 0.45 eV (55%) on average. One reference was measured in supercritical CO₂, and one is our slope through two measured rates. No barrier of a metal precursor, or on a nitride, was checked. As a rough test of energies, one molecule's ligand exchanges in r²SCAN+rVV10 released this share of a whole cycle's measured heat, which includes the film's condensation: 72% for Al₂O₃. These checks, and any counts of repeated searches, are from calculations in our DFT code, another code. On our DFT code's structures for 81 cases, VASP's barriers and energies differed from that code's by a mean 0.016 eV in r²SCAN+rVV10 (1.4% of their mean size), by 0.009 eV or less in HSE06-D3(BJ) and RPBE (under 1%), and by 0.031 eV in rev-vdW-DF2 (3%). In the 38 quickest of 64 cases that were repeated whole, r²SCAN+rVV10's values differed by a median 0.013 eV (1%). But three of those searches ended with another path or site, and had values up to fourfold, or 1.5 eV, apart.", "In 97 random steps of this kind, searched with one potential, a second search with twice the tries found a path more than 0.1 eV lower, or one with no barrier, in 16, where barriers averaged 0.9 eV. Three slower ones hadn't ended, and neither search can find a mechanism that wasn't among its routes.", "In our DFT code, a finer k-mesh moved barriers and reaction energies by under 0.01 eV on average (under 1%), and by 0.17 eV at most.", "Energies are electronic ones, extrapolated to no smearing, with no zero-point, thermal or entropy terms and no spin–orbit coupling. They hold for this slab and coverage, and the slab's size wasn't varied for this case."], "reacting_bonds": {"site_and_mechanism": "at an OH bonded to two Al, with that group's own hydrogen, from a start that also touches an OH bonded to two Al", "bonds_to_form": ["H135–C156", "Y155–O114"], "bonds_to_break": ["O114–H135"], "pairs_that_the_search_drew_together": ["Y155–O128"], "bonds_free_to_break_or_stay": ["Y155–C156", "Y155–C157", "Y155–C158", "Y155–C159", "Y155–C160"]}, "outcome": "Three saddles were found on the path.", "values": [{"quantity": "barrier", "definition": "The energy of saddle 3 less that of intermediate 2. It's the path's largest rise from a minimum to a later saddle. In RPBE, another of the path's saddles or minima gives a larger value, which is the one given.", "eV": {"r²SCAN+rVV10": 1.04, "HSE06-D3(BJ)": 1.09, "rev-vdW-DF2": 0.98, "RPBE": 2.16}, "agreement": "The slab's 3 methods with dispersion span 0.11 eV, or 11% of r²SCAN+rVV10's value.", "zero_point_term_to_add_eV": {"r²SCAN+rVV10": -0.14}}, {"quantity": "saddle's energy from the gas", "definition": "The energy of saddle 3 less that of the reactants apart. It's negative where the saddle lies below the gas's level.", "eV": {"r²SCAN+rVV10": 0.01, "HSE06-D3(BJ)": -0.13, "rev-vdW-DF2": 0.14, "RPBE": 2.55}, "agreement": "The slab's 3 methods with dispersion disagree on the sign, and span 0.27 eV."}, {"quantity": "reverse barrier", "definition": "The energy of saddle 3 less that of the path's end. It's the largest such rise on the way back from the path's end.", "eV": {"r²SCAN+rVV10": 1.06, "HSE06-D3(BJ)": 1.26, "rev-vdW-DF2": 1.15, "RPBE": 1.79}, "agreement": "The slab's 3 methods with dispersion span 0.20 eV, or 19% of r²SCAN+rVV10's value.", "zero_point_term_to_add_eV": {"r²SCAN+rVV10": -0.14}}, {"quantity": "largest rise", "definition": "Each method's own largest rise from one state to a later one, between the reactants and the products, among the states that it calculated. In r²SCAN+rVV10 it's from intermediate 2 to saddle 3.", "eV": {"r²SCAN+rVV10": 1.04, "HSE06-D3(BJ)": 1.09, "rev-vdW-DF2": 0.98, "RPBE": 2.55}, "agreement": "The slab's 3 methods with dispersion span 0.11 eV, or 11% of r²SCAN+rVV10's value.", "zero_point_term_to_add_eV": {"r²SCAN+rVV10": -0.14}}, {"quantity": "adsorption energy", "definition": "The energy of intermediate 2 less that of the reactants apart. It's negative where the gas binds, before it reacts. In that state a ligand has slipped on its centre (Y155–C157, Y155–C158, Y155–C159 and Y155–C160 parted). Only places near the reacting sites were searched.", "eV": {"r²SCAN+rVV10": -1.02, "HSE06-D3(BJ)": -1.23, "rev-vdW-DF2": -0.84, "RPBE": 1.43}, "agreement": "The slab's 3 methods with dispersion agree on the sign, and span 0.39 eV, or 38% of r²SCAN+rVV10's value. RPBE, without dispersion, has the opposite sign to r²SCAN+rVV10."}, {"quantity": "reaction energy", "definition": "The energy of the products apart less that of the reactants apart. It's negative where the step releases energy. The surface after was relaxed from this path's end, and may not be in its lowest form.", "eV": {"r²SCAN+rVV10": -0.42, "HSE06-D3(BJ)": -0.7, "rev-vdW-DF2": -0.42, "RPBE": 0.47}, "agreement": "The slab's 3 methods with dispersion agree on the sign, and span 0.28 eV, or 67% of r²SCAN+rVV10's value. RPBE, without dispersion, has the opposite sign to r²SCAN+rVV10."}, {"quantity": "reaction energy to the lowest product found", "definition": "The same equation's energy, to the lowest product of a separate search over sites and conformers, which a learned potential proposed and DFT relaxed. No path to that product was calculated. This case's series take this value. Its route or site, before it relaxed: at an OH bonded to two Al, with that group's own hydrogen, from a start that also touches an OH bonded to two Al. In it O114 is bonded to H135, Al110, Al100 and Y155; O121 is bonded to Al107, Al100 and Y155.", "eV": {"r²SCAN+rVV10": -0.74, "HSE06-D3(BJ)": -1.02, "rev-vdW-DF2": -0.74, "RPBE": 0.27}, "agreement": "The slab's 3 methods with dispersion agree on the sign, and span 0.28 eV, or 38% of r²SCAN+rVV10's value. RPBE, without dispersion, has the opposite sign to r²SCAN+rVV10."}, {"quantity": "reaction energy before anything leaves", "definition": "The energy of the path's end less that of the reactants apart.", "eV": {"r²SCAN+rVV10": -1.05, "HSE06-D3(BJ)": -1.4, "rev-vdW-DF2": -1.01, "RPBE": 0.76}, "agreement": "The slab's 3 methods with dispersion agree on the sign, and span 0.39 eV, or 37% of r²SCAN+rVV10's value. RPBE, without dispersion, has the opposite sign to r²SCAN+rVV10."}, {"quantity": "desorption energy of what leaves", "definition": "The energy of the products apart less that of the path's end. It includes the surface's relaxation afterwards, and no barrier to it was searched for.", "eV": {"r²SCAN+rVV10": 0.63, "HSE06-D3(BJ)": 0.7, "rev-vdW-DF2": 0.59, "RPBE": -0.29}, "agreement": "The slab's 3 methods with dispersion agree on the sign, and span 0.11 eV, or 17% of r²SCAN+rVV10's value. RPBE, without dispersion, has the opposite sign to r²SCAN+rVV10.", "zero_point_term_to_add_eV": {"r²SCAN+rVV10": -0.02}}], "rate_constants": {"about": "log₁₀ of rates in s⁻¹ over one saddle at one site, by harmonic transition-state theory. Each takes its method's energies, and r²SCAN+rVV10's quantum vibrations of the atoms that the zero-point terms cover, with those under 50 cm⁻¹ raised to that. The spread is that of the methods with dispersion. It isn't the whole error, since tunnelling, other paths, anharmonic motion and the other atoms' entropy are left out. None is given where a barrier is too low for the theory, or from a molecule that the method binds by under 3kT. They haven't been checked against measurements, and aren't rates of growth or etching.", "tables": [{"of": "From intermediate 2 over saddle 3. The molecule can desorb instead, so this doesn't rank gases by how readily they react. In RPBE another saddle or minimum gives a larger rise, so there the step is probably slower.", "rates": [{"celsius": 100, "log10_per_second": {"r²SCAN+rVV10": 0.4, "HSE06-D3(BJ)": -0.4, "rev-vdW-DF2": 1.2, "RPBE": null}, "spread_in_decades": 1.6}, {"celsius": 200, "log10_per_second": {"r²SCAN+rVV10": 3.0, "HSE06-D3(BJ)": 2.4, "rev-vdW-DF2": 3.6, "RPBE": null}, "spread_in_decades": 1.2}, {"celsius": 300, "log10_per_second": {"r²SCAN+rVV10": 4.7, "HSE06-D3(BJ)": 4.2, "rev-vdW-DF2": 5.2, "RPBE": null}, "spread_in_decades": 1.0}, {"celsius": 400, "log10_per_second": {"r²SCAN+rVV10": 5.9, "HSE06-D3(BJ)": 5.4, "rev-vdW-DF2": 6.3, "RPBE": null}, "spread_in_decades": 0.9}]}, {"of": "Backwards from the path's end over saddle 3. The molecule can desorb instead, so this doesn't rank gases by how readily they react.", "rates": [{"celsius": 100, "log10_per_second": {"r²SCAN+rVV10": -1.0, "HSE06-D3(BJ)": -3.7, "rev-vdW-DF2": -2.1, "RPBE": null}, "spread_in_decades": 2.7}, {"celsius": 200, "log10_per_second": {"r²SCAN+rVV10": 1.7, "HSE06-D3(BJ)": -0.5, "rev-vdW-DF2": 0.8, "RPBE": null}, "spread_in_decades": 2.2}, {"celsius": 300, "log10_per_second": {"r²SCAN+rVV10": 3.4, "HSE06-D3(BJ)": 1.6, "rev-vdW-DF2": 2.7, "RPBE": null}, "spread_in_decades": 1.8}, {"celsius": 400, "log10_per_second": {"r²SCAN+rVV10": 4.6, "HSE06-D3(BJ)": 3.1, "rev-vdW-DF2": 4.0, "RPBE": null}, "spread_in_decades": 1.5}]}]}, "notes": ["HSE06-D3(BJ)'s exact exchange is on VASP's coarser grid (PRECFOCK = Fast). "], "states": {"about": "All of these are r²SCAN+rVV10's, unless a key names another method. An atom's number is its place in the cell, and a bonded neighbour is any atom within about 1.3 times the sum of the covalent radii, which at a saddle can be a mere contact. Energies count from the surface before the step, with any arriving gas far away. An imaginary wavenumber is from DFT's curvature along a direction that the optimiser's model gave, so its size is roughly a lower limit. Stiff vibrations are the harmonic ones above 1300 cm⁻¹, of the atoms around the reacting bonds alone. A slab's gap and edges are those of the whole thin slab at its k-points, surface states and underside included, so they aren't the material's own. Where a molecule has no bound empty level, its LUMO is a state of its box. The dipole is the whole cell's, and is positive where its positive end is on top. Bader's charges are from VASP's smooth valence density, in basins that critic2 found, and in tests lay up to 0.23 e from those of our DFT code (about 6% of Si's, and 10% of H's). Bader's charges are left out where their basins were doubtful, and on a slab with covalent bonds between like atoms, where their signs can mislead. Hirshfeld's are on another scale, and are usually several times smaller. ", "in_order": [{"state": "the surface before the step", "is": "a minimum", "lengths_Å": {"O114–H135": 0.96}, "stiff_vibrations_per_cm": [3583, 3807], "bonded_neighbours_Å": {"O114": "H135 0.96, Al110 1.83, Al100 1.94", "O128": "H151 0.97, Al109 1.82, Al100 1.92", "H135": "O114 0.96"}, "bader_charges_e": {"O114": -1.45, "O128": -1.53, "H135": 0.61}, "hirshfeld_charges_e": {"O114": -0.26, "O128": -0.3, "H135": 0.15}, "gap_eV": {"r²SCAN+rVV10": 4.97, "HSE06-D3(BJ)": 5.65}, "band_edges_from_the_vacuum_eV": {"r²SCAN+rVV10": {"highest_filled": -5.57, "lowest_empty": -0.6}, "HSE06-D3(BJ)": {"highest_filled": -6.32, "lowest_empty": -0.67}}, "dipole_e_Å": 0.85}, {"state": "the arriving gas", "is": "a molecule of YC₁₅H₁₅", "lengths_Å": {"Y155–C156": 2.67, "Y155–C157": 2.67, "Y155–C158": 2.68, "Y155–C159": 2.72, "Y155–C160": 2.68}, "bonded_neighbours_Å": {"Y155": "15 C at 2.66 to 2.72", "C156": "H161 1.08, C157 1.41, C160 1.42, Y155 2.67", "C157": "H162 1.08, C156 1.41, C158 1.42, Y155 2.67", "C158": "H163 1.08, C159 1.41, C157 1.42, Y155 2.68", "C159": "H164 1.08, C160 1.41, C158 1.41, Y155 2.72", "C160": "H165 1.08, C159 1.41, C156 1.42, Y155 2.68"}, "hirshfeld_charges_e": {"C156": -0.1, "C157": -0.1, "C158": -0.1, "C159": -0.09, "C160": -0.1}, "homo_lumo_gap_eV": {"r²SCAN+rVV10": 2.79, "HSE06-D3(BJ)": 3.47}}, {"state": "the adsorbed complex", "is": "a minimum off the path, the lowest that was found with the gas whole, which may lie at another site", "energy_eV": -0.91, "lengths_Å": {"Y155–C156": 2.67, "Y155–C157": 2.66, "Y155–C158": 2.68, "Y155–C159": 2.73, "Y155–C160": 2.7, "H184–O128": 2.18, "H171–O133": 2.27}, "bonded_neighbours_Å": {"O128": "H151 0.97, Al109 1.82, Al100 1.93", "O133": "H149 0.97, Al107 1.81, Al105 1.91", "Y155": "15 C at 2.65 to 2.73", "C156": "H161 1.08, C157 1.41, C160 1.42, Y155 2.67", "C157": "H162 1.08, C156 1.41, C158 1.42, Y155 2.66", "C158": "H163 1.08, C159 1.41, C157 1.42, Y155 2.68", "C159": "H164 1.08, C160 1.41, C158 1.41, Y155 2.73", "C160": "H165 1.08, C159 1.41, C156 1.42, Y155 2.70", "H171": "C166 1.08", "H184": "C179 1.09"}, "hirshfeld_charges_e": {"O128": -0.28, "O133": -0.28, "C156": -0.1, "C157": -0.1, "C158": -0.1, "C159": -0.09, "C160": -0.1, "H171": 0.04, "H184": 0.04}, "gap_eV": {"r²SCAN+rVV10": 2.67, "HSE06-D3(BJ)": 3.41}, "dipole_e_Å": 0.76}, {"state": "the path's start", "is": "a minimum", "energy_eV": -0.69, "lengths_Å": {"H135–C156": 5.22, "Y155–O114": 4.09, "O114–H135": 0.97, "Y155–O128": 4.33, "Y155–C156": 2.72, "Y155–C157": 2.74, "Y155–C158": 2.68, "Y155–C159": 2.66, "Y155–C160": 2.69}}, {"state": "saddle 1", "is": "a saddle", "energy_eV": -0.23, "lengths_Å": {"H135–C156": 4.94, "Y155–O114": 3.19, "O114–H135": 0.97, "Y155–O128": 3.29, "Y155–C156": 3.24, "Y155–C157": 2.67, "Y155–C158": 2.86, "Y155–C159": 3.52, "Y155–C160": 3.71}, "angles_deg": {"O114–H135–C156": 100, "Y155–C156–H135": 45, "H135–O114–Y155": 102, "C156–Y155–O114": 108, "C157–Y155–O114": 84, "C158–Y155–O114": 67, "C159–Y155–O114": 83, "C160–Y155–O114": 104}, "bonded_neighbours_Å": {"O114": "H135 0.97, Al110 1.82, Al100 1.92", "O128": "H151 0.97, Al109 1.82, Al100 1.92", "H135": "O114 0.97", "Y155": "12 C at 2.66 to 2.86", "C156": "H161 1.08, C160 1.40, C157 1.42", "C157": "H162 1.08, C158 1.42, C156 1.42, Y155 2.67", "C158": "H163 1.08, C157 1.42, C159 1.42, Y155 2.86", "C159": "H164 1.09, C160 1.40, C158 1.42", "C160": "H165 1.08, C156 1.40, C159 1.40"}, "hirshfeld_charges_e": {"O114": -0.27, "O128": -0.28, "H135": 0.12, "C156": -0.09, "C157": -0.13, "C158": -0.12, "C159": -0.1, "C160": -0.09}, "gap_eV": {"r²SCAN+rVV10": 3.59, "HSE06-D3(BJ)": 4.12}, "dipole_e_Å": -0.05}, {"state": "intermediate 1", "is": "a minimum", "energy_eV": -0.36, "lengths_Å": {"H135–C156": 4.53, "Y155–O114": 2.76, "O114–H135": 0.98, "Y155–O128": 2.79, "Y155–C156": 3.3, "Y155–C157": 2.73, "Y155–C158": 3.59, "Y155–C159": 4.38, "Y155–C160": 4.22}}, {"state": "saddle 2", "is": "a saddle", "energy_eV": -0.31, "lengths_Å": {"H135–C156": 4.31, "Y155–O114": 2.84, "O114–H135": 0.98, "Y155–O128": 2.69, "Y155–C156": 3.06, "Y155–C157": 2.89, "Y155–C158": 3.92, "Y155–C159": 4.51, "Y155–C160": 4.07}, "angles_deg": {"O114–H135–C156": 98, "Y155–C156–H135": 49, "H135–O114–Y155": 107, "C156–Y155–O114": 101, "C157–Y155–O114": 74, "C158–Y155–O114": 68, "C159–Y155–O114": 83, "C160–Y155–O114": 100}, "bonded_neighbours_Å": {"O114": "H135 0.98, Al110 1.84, Al100 1.94, Y155 2.84", "O128": "H151 0.98, Al109 1.86, Al100 1.99, Y155 2.69", "H135": "O114 0.98", "Y155": "11 C at 2.68 to 2.89, O128 2.69, O114 2.84", "C156": "H161 1.08, C160 1.40, C157 1.42", "C157": "H162 1.09, C156 1.42, C158 1.42, Y155 2.89", "C158": "H163 1.08, C159 1.41, C157 1.42", "C159": "H164 1.09, C158 1.41, C160 1.41", "C160": "H165 1.08, C156 1.40, C159 1.41"}, "hirshfeld_charges_e": {"O114": -0.27, "O128": -0.27, "H135": 0.13, "C156": -0.1, "C157": -0.13, "C158": -0.11, "C159": -0.1, "C160": -0.1}, "gap_eV": {"r²SCAN+rVV10": 3.26, "HSE06-D3(BJ)": 3.69}, "dipole_e_Å": -0.24}, {"state": "intermediate 2", "is": "a minimum", "energy_eV": -1.02, "lengths_Å": {"H135–C156": 3.31, "Y155–O114": 2.65, "O114–H135": 0.98, "Y155–O128": 2.55, "Y155–C156": 2.93, "Y155–C157": 3.83, "Y155–C158": 4.99, "Y155–C159": 5.04, "Y155–C160": 3.93}, "bonded_neighbours_Å": {"O114": "H135 0.98, Al110 1.85, Al100 1.95, Y155 2.65", "O128": "H151 0.98, Al109 1.87, Al100 2.00, Y155 2.55", "H135": "O114 0.98", "Y155": "H161 2.42, O128 2.55, O121 2.60, O114 2.65, 11 C at 2.67 to 2.93", "C156": "H161 1.09, C160 1.42, C157 1.42, Y155 2.93", "C157": "H162 1.08, C158 1.40, C156 1.42", "C158": "H163 1.08, C157 1.40, C159 1.42", "C159": "H164 1.09, C160 1.40, C158 1.42", "C160": "H165 1.08, C159 1.40, C156 1.42"}, "hirshfeld_charges_e": {"O114": -0.26, "O128": -0.27, "H135": 0.13, "C156": -0.12, "C157": -0.09, "C158": -0.09, "C159": -0.09, "C160": -0.09}, "gap_eV": {"r²SCAN+rVV10": 3.7, "HSE06-D3(BJ)": 4.13}, "dipole_e_Å": -0.18, "other_bonds_since_the_reactants": "O121–Y155 and Y155–H161 formed"}, {"state": "saddle 3", "is": "a saddle", "energy_eV": 0.01, "lengths_Å": {"H135–C156": 1.49, "Y155–O114": 2.46, "O114–H135": 1.25, "Y155–O128": 2.43, "Y155–C156": 2.86, "Y155–C157": 4.04, "Y155–C158": 5.16, "Y155–C159": 5.06, "Y155–C160": 3.84}, "angles_deg": {"O114–H135–C156": 167, "Y155–C156–H135": 58, "H135–O114–Y155": 74, "C156–Y155–O114": 61, "C157–Y155–O114": 60, "C158–Y155–O114": 60, "C159–Y155–O114": 64, "C160–Y155–O114": 67}, "imaginary_wavenumber_per_cm": 1272, "bonded_neighbours_Å": {"O114": "H135 1.25, Al110 1.83, Al100 2.00, Y155 2.46", "O128": "H151 0.98, Al109 1.85, Al100 2.01, Y155 2.43", "H135": "O114 1.25, Y155 2.43", "Y155": "H161 2.35, H135 2.43, O128 2.43, O114 2.46, O121 2.61, 11 C at 2.68 to 2.93", "C156": "H161 1.10, C157 1.47, C160 1.47, Y155 2.86", "C157": "H162 1.08, C158 1.37, C156 1.47", "C158": "H163 1.09, C157 1.37, C159 1.44", "C159": "H164 1.08, C160 1.37, C158 1.44", "C160": "H165 1.08, C159 1.37, C156 1.47"}, "hirshfeld_charges_e": {"O114": -0.32, "O128": -0.27, "H135": 0.06, "C156": -0.11, "C157": -0.05, "C158": -0.07, "C159": -0.07, "C160": -0.06}, "gap_eV": {"r²SCAN+rVV10": 3.68, "HSE06-D3(BJ)": 4.28}, "dipole_e_Å": -0.07, "other_bonds_since_the_reactants": "O121–Y155 and Y155–H161 formed"}, {"state": "the path's end", "is": "a minimum", "energy_eV": -1.05, "lengths_Å": {"H135–C156": 1.1, "Y155–O114": 2.16, "O114–H135": 3.83, "Y155–O128": 2.37, "Y155–C156": 4.76, "Y155–C157": 6.17, "Y155–C158": 6.38, "Y155–C159": 5.57, "Y155–C160": 4.38}, "bonded_neighbours_Å": {"O114": "Al110 1.78, Al100 1.89, Y155 2.16", "O128": "H151 0.98, Al109 1.83, Al100 2.07, Y155 2.37", "H135": "C156 1.10", "Y155": "O114 2.16, O128 2.37, O121 2.40, C167 2.62, C177 2.66, C176 2.68, C178 2.68, C180 2.68, C179 2.70, C166 2.75", "C156": "H161 1.10, H135 1.10, C157 1.49, C160 1.49", "C157": "H162 1.08, C158 1.35, C156 1.49", "C158": "H163 1.08, C157 1.35, C159 1.46", "C159": "H164 1.08, C160 1.35, C158 1.46", "C160": "H165 1.08, C159 1.35, C156 1.49"}, "hirshfeld_charges_e": {"O114": -0.41, "O128": -0.27, "H135": 0.06, "C156": -0.06, "C157": -0.04, "C158": -0.04, "C159": -0.04, "C160": -0.03}, "gap_eV": {"r²SCAN+rVV10": 2.7, "HSE06-D3(BJ)": 3.51}, "dipole_e_Å": -0.15, "other_bonds_since_the_reactants": "O121–Y155 formed, and Y155–C168, Y155–C169 and Y155–C170 parted"}, {"state": "the surface after the step", "is": "a minimum", "lengths_Å": {"Y155–O114": 2.16, "Y155–O128": 2.38}, "stiff_vibrations_per_cm": [3462], "bonded_neighbours_Å": {"O114": "Al110 1.78, Al100 1.88, Y155 2.16", "O128": "H151 0.98, Al109 1.84, Al100 2.08, Y155 2.38", "Y155": "O114 2.16, O128 2.38, O121 2.40, C167 2.62, C177 2.64, C176 2.65, C178 2.67, C180 2.67, C179 2.69, C166 2.74"}, "hirshfeld_charges_e": {"O114": -0.41, "O128": -0.27}, "gap_eV": {"r²SCAN+rVV10": 3.26, "HSE06-D3(BJ)": 3.79}, "band_edges_from_the_vacuum_eV": {"r²SCAN+rVV10": {"highest_filled": -5.08, "lowest_empty": -1.83}, "HSE06-D3(BJ)": {"highest_filled": -5.47, "lowest_empty": -1.67}}, "dipole_e_Å": -0.25, "other_bonds_since_the_reactants": "O121–Y155 formed, and Y155–C168, Y155–C169 and Y155–C170 parted"}, {"state": "the leaving gas", "is": "a molecule of C₅H₆", "lengths_Å": {"H135–C156": 1.1}, "bonded_neighbours_Å": {"H135": "C156 1.10", "C156": "H161 1.10, H135 1.10, C157 1.49, C160 1.50", "C157": "H162 1.08, C158 1.35, C156 1.49", "C158": "H163 1.08, C157 1.35, C159 1.46", "C159": "H164 1.08, C160 1.35, C158 1.46", "C160": "H165 1.08, C159 1.35, C156 1.50"}, "hirshfeld_charges_e": {"H135": 0.06, "C156": -0.07, "C157": -0.05, "C158": -0.06, "C159": -0.06, "C160": -0.05}, "homo_lumo_gap_eV": {"r²SCAN+rVV10": 4.14, "HSE06-D3(BJ)": 4.99}}]}, "structures": {"about": "Positions in Å of the reacting groups and the atoms that hold them, with the vacuum along +z. The slab is periodic in its plane, so two bonded atoms may be printed a cell apart. The minima and saddles are r²SCAN+rVV10's.", "the path's start": "Al100 1.80 5.24 11.44; Al109 3.58 3.15 11.70; Al110 2.68 7.81 11.73; O114 1.57 6.71 12.60; O121 0.64 4.32 12.64; O128 3.19 4.67 12.59; H135 0.66 7.03 12.63; H151 3.93 5.30 12.59; Y155 1.47 5.42 16.48; C156 -0.41 6.94 17.74; C157 -0.08 7.69 16.59; C158 -0.48 6.96 15.46; C159 -1.11 5.76 15.91; C160 -1.07 5.77 17.32; H161 -0.24 7.24 18.77; H162 0.44 8.64 16.57; H163 -0.31 7.24 14.43; H164 -1.52 4.97 15.29; H165 -1.47 5.00 17.97; C166 1.07 2.86 15.70; C167 0.27 2.97 16.85; C168 1.12 3.19 17.96; C169 2.46 3.16 17.50; C170 2.43 2.97 16.10; H171 0.71 2.68 14.70; H172 -0.81 2.93 16.87; H173 0.81 3.31 18.99; H174 3.34 3.27 18.11; H175 3.30 2.94 15.44; C176 3.62 6.47 17.75; C177 2.98 7.55 17.11; C178 3.07 7.37 15.72; C179 3.81 6.17 15.50; C180 4.17 5.64 16.75; H181 3.73 6.34 18.82; H182 2.49 8.37 17.62; H183 2.64 8.00 14.95; H184 4.02 5.71 14.54; H185 4.73 4.73 16.91", "saddle 1": "Al100 1.80 5.23 11.43; Al109 3.58 3.15 11.71; Al110 2.69 7.82 11.73; O114 1.59 6.70 12.66; O121 0.64 4.35 12.66; O128 3.17 4.66 12.65; H135 0.68 7.03 12.66; H151 3.90 5.30 12.67; Y155 1.84 5.41 15.57; C156 -0.26 6.94 17.51; C157 0.29 7.46 16.31; C158 -0.51 7.02 15.23; C159 -1.57 6.25 15.78; C160 -1.42 6.22 17.17; H161 0.12 7.11 18.51; H162 1.04 8.24 16.23; H163 -0.39 7.33 14.21; H164 -2.34 5.71 15.23; H165 -2.04 5.66 17.86; C166 0.95 2.83 15.37; C167 0.12 3.47 16.31; C168 0.91 3.78 17.45; C169 2.22 3.32 17.21; C170 2.26 2.75 15.92; H171 0.61 2.40 14.45; H172 -0.93 3.68 16.20; H173 0.56 4.27 18.35; H174 3.05 3.38 17.90; H175 3.14 2.31 15.46; C176 3.69 6.01 17.44; C177 3.27 7.26 16.95; C178 3.66 7.37 15.60; C179 4.36 6.18 15.26; C180 4.38 5.35 16.40; H181 3.54 5.64 18.44; H182 2.73 8.00 17.53; H183 3.42 8.21 14.96; H184 4.84 5.95 14.32; H185 4.85 4.38 16.46", "saddle 2": "Al100 1.79 5.24 11.41; Al109 3.58 3.15 11.72; Al110 2.68 7.81 11.73; O114 1.60 6.68 12.69; O121 0.66 4.36 12.70; O128 3.17 4.66 12.72; H135 0.68 7.03 12.71; H151 3.92 5.28 12.70; Y155 2.00 5.21 15.08; C156 -0.08 6.51 16.92; C157 0.03 7.25 15.71; C158 -1.28 7.36 15.18; C159 -2.17 6.67 16.03; C160 -1.42 6.13 17.09; H161 0.71 6.34 17.64; H162 0.86 7.88 15.41; H163 -1.53 8.06 14.41; H164 -3.25 6.61 15.92; H165 -1.81 5.53 17.90; C166 1.03 2.65 15.20; C167 0.32 3.39 16.15; C168 1.21 3.70 17.21; C169 2.46 3.16 16.90; C170 2.38 2.54 15.64; H171 0.58 2.18 14.34; H172 -0.73 3.67 16.11; H173 0.96 4.24 18.11; H174 3.35 3.21 17.52; H175 3.19 1.98 15.18; C176 3.49 6.01 17.25; C177 2.99 7.20 16.70; C178 3.57 7.39 15.42; C179 4.45 6.30 15.19; C180 4.40 5.45 16.32; H181 3.23 5.60 18.21; H182 2.28 7.87 17.17; H183 3.33 8.22 14.77; H184 5.08 6.13 14.34; H185 4.98 4.55 16.45", "saddle 3": "Al100 1.79 5.26 11.41; Al109 3.59 3.12 11.70; Al110 2.65 7.79 11.78; O114 1.65 6.67 12.82; O121 0.70 4.33 12.65; O128 3.20 4.63 12.70; H135 1.09 7.22 13.79; H151 3.98 5.24 12.69; Y155 2.00 5.18 14.74; C156 0.65 7.66 15.14; C157 1.08 9.06 15.33; C158 -0.03 9.85 15.50; C159 -1.20 9.02 15.50; C160 -0.81 7.72 15.33; H161 1.14 7.03 15.90; H162 2.10 9.39 15.30; H163 -0.03 10.93 15.64; H164 -2.22 9.37 15.63; H165 -1.46 6.86 15.32; C166 0.31 3.14 15.24; C167 -0.44 4.32 15.43; C168 -0.03 4.88 16.67; C169 0.95 4.04 17.23; C170 1.18 2.98 16.34; H171 0.18 2.42 14.44; H172 -1.17 4.75 14.76; H173 -0.43 5.78 17.13; H174 1.45 4.22 18.17; H175 1.87 2.15 16.50; C176 3.78 4.78 16.81; C177 3.30 6.10 16.93; C178 3.86 6.86 15.88; C179 4.68 6.01 15.12; C180 4.60 4.71 15.67; H181 3.56 3.96 17.47; H182 2.65 6.47 17.71; H183 3.72 7.92 15.73; H184 5.30 6.29 14.28; H185 5.16 3.84 15.35", "the path's end": "Al100 1.79 5.27 11.34; Al109 3.59 3.12 11.69; Al110 2.63 7.77 11.78; O114 1.59 6.61 12.64; O121 0.69 4.29 12.61; O128 3.22 4.62 12.68; H135 1.80 9.65 14.96; H151 3.99 5.23 12.67; Y155 1.81 5.40 14.41; C156 1.14 9.89 15.82; C157 0.67 11.31 15.76; C158 -0.68 11.31 15.65; C159 -1.17 9.94 15.64; C160 -0.12 9.09 15.75; H161 1.73 9.68 16.72; H162 1.32 12.17 15.82; H163 -1.31 12.19 15.59; H164 -2.21 9.66 15.56; H165 -0.16 8.01 15.78; C166 0.02 3.59 15.46; C167 -0.56 4.90 15.40; C168 -0.78 5.31 16.74; C169 -0.37 4.28 17.60; C170 0.12 3.23 16.82; H171 0.15 2.90 14.63; H172 -0.97 5.39 14.52; H173 -1.21 6.26 17.05; H174 -0.38 4.32 18.68; H175 0.53 2.29 17.19; C176 2.76 5.31 16.92; C177 2.46 6.67 16.66; C178 3.39 7.15 15.70; C179 4.25 6.07 15.36; C180 3.85 4.94 16.10; H181 2.20 4.67 17.58; H182 1.68 7.24 17.14; H183 3.44 8.16 15.31; H184 5.08 6.11 14.66; H185 4.32 3.97 16.09"}, "run_times": ["search for the step's paths with the learned potential PET-MAD and D3(BJ) (185 atoms): 9,914 s on 16 vCPUs (AMD EPYC).", "first guesses at the step's saddles with the learned potential PET-MAD and D3(BJ) (185 atoms): 567 s on 16 vCPUs (Intel Xeon).", "searches for saddles and their ends with a learned potential, and not DFT, 3 runs (185 atoms): 72 to 189 s each on one shared H100.", "turning groups about their bonds, with no energies: 3 s on 4 vCPUs (AMD EPYC).", "relaxations with a learned potential, and not DFT, 2 runs (174 to 185 atoms): 41 to 50 s each on one shared H100.", "checks of the proposed structures with the learned potential PET-MAD and D3(BJ), 2 runs (185 atoms): 144 to 610 s each on 8 vCPUs (AMD EPYC).", "r²SCAN+rVV10 relaxation in VASP, with the learned potential PET-MAD choosing the steps, 13 runs (154 to 185 atoms): 427 to 3,014 s each on 32 vCPUs (AMD EPYC, Intel Xeon).", "r²SCAN+rVV10 single point in VASP, after a rough start in RPBE, 20 runs (154 to 185 atoms): 328 to 2,277 s each on 32 vCPUs (AMD EPYC, Intel Xeon).", "r²SCAN+rVV10 relaxation of a molecule in VASP, with the learned potential PET-MAD choosing the steps, 5 runs (11 to 31 atoms): 136 to 1,856 s each on 8 vCPUs (AMD EPYC, Intel Xeon).", "r²SCAN+rVV10 single point of a molecule in VASP, after a rough start in RPBE, 3 runs (11 to 31 atoms): 133 to 793 s each on 8 vCPUs (AMD EPYC, Intel Xeon).", "r²SCAN+rVV10 search for saddles and their ends in VASP, with the learned potential PET-MAD choosing the steps, 3 runs (185 atoms): 18,341 to 32,855 s each on 32 vCPUs (AMD EPYC).", "search for the lowest product with the learned potential PET-MAD and D3(BJ) (185 atoms): 1,029 s on 16 vCPUs (AMD EPYC).", "relaxations with the learned potential PET-MAD and D3(BJ) (174 atoms): 337 s on 16 vCPUs (AMD EPYC).", "rev-vdW-DF2 single point in VASP, after a rough start in RPBE, 9 runs (154 to 185 atoms): 347 to 953 s each on 16 vCPUs (AMD EPYC, Intel Xeon).", "RPBE single point in VASP, after a rough start in RPBE, 9 runs (154 to 185 atoms): 199 to 774 s each on 16 vCPUs (AMD EPYC, Intel Xeon).", "HSE06-D3(BJ) single point in VASP, after a rough start in RPBE, 9 runs (154 to 185 atoms): 907 to 6,251 s each on 32 vCPUs (AMD EPYC, Intel Xeon).", "rev-vdW-DF2 single point of a molecule in VASP, after a rough start in RPBE, 2 runs (11 to 31 atoms): 194 to 529 s each on 8 vCPUs (AMD EPYC).", "RPBE single point of a molecule in VASP, after a rough start in RPBE, 2 runs (11 to 31 atoms): 142 to 280 s each on 8 vCPUs (AMD EPYC).", "HSE06-D3(BJ) single point of a molecule in VASP, after a rough start in RPBE, 2 runs (11 to 31 atoms): 106 to 539 s each on 8 vCPUs (AMD EPYC).", "r²SCAN+rVV10 force constants by finite differences in VASP, 8 runs (154 to 185 atoms): 4,406 to 17,737 s each on 32 vCPUs (AMD EPYC).", "r²SCAN+rVV10 force constants by finite differences in VASP, 2 runs (11 to 31 atoms): 1,972 to 6,751 s each on 8 vCPUs (AMD EPYC, Intel Xeon)."]}